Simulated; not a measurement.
{"formula": "Cs2SnSe3", "space_group": "C2/m", "property": "band gap", "method": {"name": "HSE06, without phonons or spin–orbit coupling, but for the values that name the coupling", "program": "dft", "known_error": "In our tests on 150 semiconductors to which it gave 1 to 4 eV, HSE06 missed the measured gap by 0.3 eV on average, and was up to about 1 eV too narrow in ionic ones."}, "notes": ["The change that spin–orbit coupling makes to the gap is from HSE06 made self-consistent with it."], "structure": {"cell": {"a": 14.515, "b": 7.469, "c": 10.479, "beta": 123.91}, "sites": [["Cs", "4i", 0.0863, 0, 0.3662], ["Cs", "4i", 0.3054, 0, 0.1792], ["Sn", "4i", 0.3794, 0, 0.8106], ["Se", "4g", 0, 0.2424, 0], ["Se", "4i", 0.1948, 0, 0.7707], ["Se", "4i", 0.3901, 0, 0.5834]], "relaxed_in": "r²SCAN+rVV10", "starting_structure": "a measured one from the Crystallography Open Database"}, "values": {"band_gap_eV": 2.8, "gap_type": "direct", "valence_top_at": "Γ", "conduction_bottom_at": "Γ", "least_direct_gap_eV": 2.8, "band_gap_with_spin_orbit_eV": 2.75, "least_direct_gap_with_spin_orbit_eV": 2.75}, "ground_state": {"method": "r²SCAN+rVV10", "program": "dft", "energy_above_hull_meV_per_atom": 0, "band_gap_eV": 2.23, "band_gap_with_spin_orbit_eV": 2.23, "magnetic_order": "none"}, "run_times": {"this_property": ["HSE06 single point with band energies (12 atoms, 3×3×3 k-mesh, bands at 7 k-points): 62 s on 16 vCPUs (Intel Xeon).", "HSE06 single point (12 atoms, 12 k-points): 38 s on 16 vCPUs (Intel Xeon).", "HSE06+SOC single point (12 atoms, 12 k-points): 1.8 min on 16 vCPUs (Intel Xeon).", "Together these used 55 vCPU-minutes."]}}